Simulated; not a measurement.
{"material": "amorphous Si₂Y₂O₇ on InP", "family": "amorphous oxides melted in DFT on cubic channels", "design": {"channel": "InP", "host": "Y", "guest": "Si", "share": 0.5, "nitrogen": 0}, "what": "one periodic stack of amorphous Si₂Y₂O₇ and InP(001), with two interfaces", "formula": "In48Y26O103P40Si26", "method": "A stack is periodic, with two abrupt interfaces on InP(001), and has no native oxide, interlayer, hydrogen or fixed charge. Both of the channel's faces end in In. The insulator has just enough extra anions to take the electrons of the faces' cut bonds. The insulator was first melted and quenched between the faces by the learned potential PET-MAD. It was melted again by Langevin dynamics in r²SCAN (420 eV, Γ point, steps of 3 fs, every mass set to 25 u), for 3.6 ps at 4500 K, and cooled over 8.1 ps. The channel was held as the potential had left it, and its outer three planes were freed below 1100 K. Then r²SCAN relaxed it for up to about eight steps at one k-point, with the channel's inner planes held, and lined up the two sides by the potentials at their atoms. The insulator's edges are medians over 6 cells of the glass alone, which PET-MAD quenched and r²SCAN relaxed. They are from PBE0 with 1/ε∞ of exact exchange, in one snapshot of PET-MAD's zero-point and 300 K vibrations. The channel's edges are HSE06's at r²SCAN's lattice, with the valence edge raised as spin–orbit coupling raises r²SCAN's. The code is our DFT code, but for the channel's lattice and spin–orbit shift and the glass's ε∞, which are VASP's.", "check_against_measurements": {"summary": "This method failed its check, on eight pairs whose measured values were already known, all by internal photoemission in one group. The insulator's conduction edge over the channel's valence edge was 0.46 eV off about its mean miss (root mean square), where 0.35 was asked. The same stacks gave about 0.6 without the DFT melt, and one value for every pair would give 0.22. The edge lay 0.4 eV too low on silicon, on average, with ZrO₂'s 0.9 eV too low, and 0.4 eV too high on Ge and GaAs. Barriers for holes weren't scored. The channel's gap, which the barrier for electrons subtracts, is unchecked, as are the density, the permittivity and the bonds.", "properties": {}}, "caveats": ["The channel's faces keep much of the shape that the potential gave them. In trials, about three quarters of silicon's bonds to the insulator outlasted the DFT melt, and a third of Ge's and GaAs's. A silica-rich glass may melt only in part, as half or more of a silica layer's bonds outlasted it too.", "A stack has a gap if r²SCAN gives it over 0.3 eV at its one k-point. The others are averaged in, and the mean is unsound if they are the majority.", "By our own rule, a cell is partly crystallised if its cations' strongest Bragg peak is over half a perfect crystal's. Glassy ones have 0.15 to 0.4 of it, and some lie between.", "The hybrid's gaps of these glasses can miss those of real films by about 2 eV either way. Silica's is 9.9 eV against a measured 8.9 (Afanas'ev and Stesmans, 2000)."], "this_stack": {"electron_barrier_ev": 3.117, "hole_barrier_ev": 2.85, "r2scan_gap_at_one_k_point_ev": 1.741}, "mean_of_all_stacks": {"electron_barrier_ev": 2.939, "hole_barrier_ev": 3.028, "percent_with_a_gap": 100.0}, "partly_crystallised": false, "strongest_bragg_peak_of_the_cations": 0.148, "mean_atom_of_the_channel_faces": {"bonds_to_insulator_anions": 2.25, "bonds_to_insulator_cations": 0.062, "bonds_along_the_face": 0.0, "share_with_under_four_bonds": 0.0}, "largest_force_left_ev_angstrom": 0.034, "without_the_dft_melt": {"electron_barrier_ev": 2.948, "hole_barrier_ev": 3.017}, "share_of_face_bonds_that_outlasted_the_dft_melt": 0.3, "share_of_insulator_bonds_that_outlasted_it": 0.24, "oxygen_oxygen_bonds": 0, "structure_from_learned_potential": {"lattice_angstrom": [[11.81, 0.0, 0.0], [0.0, 11.81, 0.0], [0.0, 0.0, 32.34]], "sites_fractional": [["In", 0.9842, 0.9737, 0.4588], ["In", 0.3059, 0.2933, 0.4625], ["In", 0.977, 0.4316, 0.4572], ["In", 0.2807, 0.784, 0.4616], ["In", 0.5077, 0.9988, 0.4445], ["In", 0.7468, 0.2443, 0.4501], ["In", 0.519, 0.5222, 0.45], ["In", 0.778, 0.7321, 0.4662], ["P", 0.1443, 0.3722, 0.4135], ["P", 0.3728, 0.1347, 0.4113], ["P", 0.1273, 0.8706, 0.4126], ["P", 0.3764, 0.6405, 0.4115], ["P", 0.6238, 0.3771, 0.4073], ["P", 0.8822, 0.1191, 0.4111], ["P", 0.6465, 0.8641, 0.4126], ["P", 0.8913, 0.6126, 0.4154], ["In", 0.0069, 0.2506, 0.3661], ["In", 0.2459, 0.0022, 0.3664], ["In", 0.002, 0.7466, 0.3667], ["In", 0.2532, 0.5082, 0.3662], ["In", 0.4995, 0.2508, 0.3637], ["In", 0.7526, 0.9997, 0.3651], ["In", 0.5079, 0.7567, 0.3654], ["In", 0.7552, 0.5054, 0.366], ["P", 0.125, 0.125, 0.3195], ["P", 0.375, 0.375, 0.3195], ["P", 0.125, 0.625, 0.3195], ["P", 0.375, 0.875, 0.3195], ["P", 0.625, 0.125, 0.3195], ["P", 0.875, 0.375, 0.3195], ["P", 0.625, 0.625, 0.3195], ["P", 0.875, 0.875, 0.3195], ["In", 0.0, 0.0, 0.2739], ["In", 0.25, 0.25, 0.2739], ["In", 0.0, 0.5, 0.2739], ["In", 0.25, 0.75, 0.2739], ["In", 0.5, 0.0, 0.2739], ["In", 0.75, 0.25, 0.2739], ["In", 0.5, 0.5, 0.2739], ["In", 0.75, 0.75, 0.2739], ["P", 0.125, 0.375, 0.2282], ["P", 0.375, 0.125, 0.2282], ["P", 0.125, 0.875, 0.2282], ["P", 0.375, 0.625, 0.2282], ["P", 0.625, 0.375, 0.2282], ["P", 0.875, 0.125, 0.2282], ["P", 0.625, 0.875, 0.2282], ["P", 0.875, 0.625, 0.2282], ["In", 0.0, 0.25, 0.1826], ["In", 0.25, 0.0, 0.1826], ["In", 0.0, 0.75, 0.1826], ["In", 0.25, 0.5, 0.1826], ["In", 0.5, 0.25, 0.1826], ["In", 0.75, 0.0, 0.1826], ["In", 0.5, 0.75, 0.1826], ["In", 0.75, 0.5, 0.1826], ["P", 0.125, 0.125, 0.1369], ["P", 0.375, 0.375, 0.1369], ["P", 0.125, 0.625, 0.1369], ["P", 0.375, 0.875, 0.1369], ["P", 0.625, 0.125, 0.1369], ["P", 0.875, 0.375, 0.1369], ["P", 0.625, 0.625, 0.1369], ["P", 0.875, 0.875, 0.1369], ["In", 0.9978, 0.0058, 0.0909], ["In", 0.2361, 0.2648, 0.089], ["In", 0.9979, 0.5007, 0.0884], ["In", 0.2618, 0.7414, 0.091], ["In", 0.4965, 0.9992, 0.0925], ["In", 0.7565, 0.2481, 0.092], ["In", 0.5012, 0.4975, 0.0943], ["In", 0.7496, 0.7517, 0.0912], ["P", 0.1016, 0.3672, 0.0381], ["P", 0.3757, 0.1338, 0.0488], ["P", 0.139, 0.8871, 0.0518], ["P", 0.3749, 0.6005, 0.0459], ["P", 0.6355, 0.383, 0.0499], ["P", 0.8764, 0.1363, 0.04], ["P", 0.6097, 0.8657, 0.0457], ["P", 0.8803, 0.6419, 0.044], ["In", 0.9108, 0.271, 0.9749], ["In", 0.2479, 0.0192, 0.0034], ["In", 0.0536, 0.7458, 0.0033], ["In", 0.2077, 0.5141, 0.995], ["In", 0.5144, 0.251, 0.0099], ["In", 0.7361, 0.0014, 0.0088], ["In", 0.5214, 0.7027, 0.0018], ["In", 0.7395, 0.5191, 0.0032], ["Si", 0.0112, 0.3985, 0.7183], ["O", 0.0238, 0.4681, 0.7608], ["Y", 0.0098, 0.804, 0.6305], ["O", 0.527, 0.8168, 0.6364], ["O", 0.9396, 0.9731, 0.898], ["Si", 0.3243, 0.6327, 0.8162], ["O", 0.1911, 0.1039, 0.9525], ["O", 0.1701, 0.8505, 0.6619], ["Si", 0.8211, 0.8772, 0.6814], ["Y", 0.5434, 0.2591, 0.7501], ["O", 0.9796, 0.9317, 0.5808], ["Y", 0.7437, 0.0028, 0.7758], ["O", 0.9528, 0.3037, 0.6111], ["Si", 0.7661, 0.6451, 0.8069], ["Y", 0.5479, 0.4979, 0.6503], ["O", 0.8058, 0.1961, 0.6708], ["O", 0.5739, 0.2241, 0.5484], ["O", 0.613, 0.0854, 0.6542], ["Si", 0.1059, 0.1891, 0.5162], ["O", 0.4881, 0.0835, 0.7426], ["O", 0.8232, 0.6557, 0.5297], ["O", 0.6328, 0.414, 0.7054], ["O", 0.1017, 0.0622, 0.4951], ["O", 0.6657, 0.7964, 0.5695], ["O", 0.0603, 0.1545, 0.5623], ["Si", 0.2076, 0.9838, 0.6679], ["Y", 0.19, 0.2633, 0.9189], ["O", 0.2998, 0.9038, 0.9579], ["O", 0.8393, 0.4291, 0.9612], ["Y", 0.5325, 0.9579, 0.692], ["O", 0.6306, 0.028, 0.9121], ["O", 0.7749, 0.1515, 0.5183], ["O", 0.5591, 0.8395, 0.8772], ["O", 0.427, 0.7161, 0.9464], ["Y", 0.4862, 0.8526, 0.5436], ["O", 0.2357, 0.4405, 0.9369], ["O", 0.2716, 0.4942, 0.7322], ["O", 0.7897, 0.1068, 0.5995], ["Si", 0.1759, 0.1904, 0.8288], ["O", 0.6372, 0.6222, 0.4815], ["Si", 0.2304, 0.6121, 0.7105], ["O", 0.4597, 0.0504, 0.8619], ["O", 0.9203, 0.2986, 0.7273], ["O", 0.0331, 0.8211, 0.7815], ["O", 0.2164, 0.4649, 0.594], ["O", 0.3321, 0.4008, 0.6642], ["O", 0.3957, 0.2604, 0.887], ["Si", 0.2824, 0.5037, 0.6345], ["Y", 0.1537, 0.9482, 0.9094], ["Y", 0.9223, 0.1576, 0.8742], ["O", 0.6399, 0.6202, 0.9642], ["Y", 0.3304, 0.7875, 0.6308], ["O", 0.5421, 0.5966, 0.7175], ["Si", 0.8294, 0.1981, 0.7203], ["O", 0.9574, 0.4768, 0.552], ["Y", 0.5468, 0.6625, 0.8926], ["O", 0.7246, 0.9203, 0.713], ["Si", 0.1587, 0.8407, 0.805], ["Si", 0.4542, 0.6949, 0.737], ["O", 0.9038, 0.0155, 0.8139], ["O", 0.5361, 0.4482, 0.8904], ["Y", 0.9185, 0.5777, 0.9271], ["O", 0.6502, 0.6283, 0.6224], ["O", 0.3411, 0.9016, 0.5793], ["O", 0.6155, 0.0006, 0.5368], ["O", 0.2372, 0.2293, 0.5161], ["Y", 0.92, 0.8449, 0.8414], ["O", 0.4152, 0.8864, 0.4827], ["O", 0.8868, 0.0808, 0.7337], ["O", 0.0213, 0.2837, 0.4982], ["O", 0.2356, 0.7028, 0.9894], ["O", 0.8487, 0.3265, 0.8446], ["Si", 0.4943, 0.3346, 0.9133], ["O", 0.4055, 0.4255, 0.4891], ["O", 0.1086, 0.8633, 0.851], ["Y", 0.0356, 0.0156, 0.7607], ["O", 0.1365, 0.1089, 0.8672], ["Si", 0.5775, 0.972, 0.8694], ["O", 0.223, 0.7523, 0.9103], ["O", 0.0318, 0.8661, 0.9559], ["O", 0.827, 0.3769, 0.4808], ["O", 0.3875, 0.5867, 0.6245], ["O", 0.6099, 0.2541, 0.9071], ["O", 0.0511, 0.5944, 0.9694], ["O", 0.6339, 0.1406, 0.9801], ["Y", 0.0235, 0.4642, 0.619], ["O", 0.661, 0.0062, 0.8326], ["O", 0.1591, 0.0477, 0.6271], ["O", 0.9188, 0.9596, 0.6624], ["O", 0.3446, 0.9713, 0.6755], ["O", 0.1341, 0.3419, 0.702], ["O", 0.6902, 0.5864, 0.8436], ["O", 0.8085, 0.9034, 0.9649], ["Y", 0.3048, 0.0872, 0.7501], ["Y", 0.8009, 0.9457, 0.5548], ["Y", 0.9753, 0.1173, 0.6236], ["O", 0.7176, 0.1973, 0.7498], ["Y", 0.1638, 0.9784, 0.5603], ["O", 0.0321, 0.5332, 0.8814], ["O", 0.5973, 0.141, 0.4725], ["O", 0.7147, 0.4044, 0.5563], ["Si", 0.6292, 0.5076, 0.7427], ["O", 0.855, 0.8864, 0.4922], ["O", 0.1924, 0.5777, 0.6622], ["Y", 0.0023, 0.4365, 0.8268], ["O", 0.97, 0.4915, 0.685], ["O", 0.1313, 0.6765, 0.7311], ["Y", 0.3657, 0.5214, 0.5462], ["O", 0.5908, 0.4313, 0.7818], ["O", 0.1238, 0.1672, 0.7839], ["O", 0.9495, 0.6424, 0.6008], ["O", 0.8041, 0.1685, 0.9285], ["O", 0.6516, 0.2865, 0.6216], ["Si", 0.6697, 0.1465, 0.9311], ["O", 0.2113, 0.9529, 0.7838], ["O", 0.7552, 0.8328, 0.6387], ["O", 0.4809, 0.6614, 0.5477], ["O", 0.8979, 0.7679, 0.6952], ["O", 0.1415, 0.3123, 0.8482], ["O", 0.01, 0.2581, 0.9233], ["Y", 0.8801, 0.3041, 0.5453], ["O", 0.8848, 0.7607, 0.9067], ["Si", 0.6121, 0.3321, 0.5758], ["O", 0.3889, 0.6357, 0.8607], ["O", 0.1677, 0.7498, 0.5869], ["O", 0.3451, 0.6896, 0.7041], ["O", 0.5317, 0.243, 0.8211], ["Si", 0.6465, 0.7673, 0.6188], ["O", 0.4535, 0.337, 0.96], ["Y", 0.6545, 0.5922, 0.548], ["O", 0.5039, 0.8174, 0.7366], ["Si", 0.4336, 0.1785, 0.847], ["Si", 0.938, 0.6128, 0.5513], ["Si", 0.2685, 0.3707, 0.7098], ["O", 0.7343, 0.5872, 0.7598], ["O", 0.4198, 0.6317, 0.7797], ["O", 0.2565, 0.7489, 0.8057], ["Si", 0.7094, 0.1626, 0.6358], ["O", 0.9, 0.6094, 0.8112], ["O", 0.0397, 0.6689, 0.5249], ["Y", 0.9605, 0.6518, 0.7437], ["Y", 0.2108, 0.5729, 0.8907], ["Si", 0.9074, 0.8779, 0.9334], ["O", 0.1572, 0.0492, 0.7079], ["O", 0.5149, 0.4276, 0.5849], ["Si", 0.16, 0.7246, 0.5373], ["O", 0.2278, 0.5384, 0.8241], ["O", 0.3445, 0.276, 0.7318], ["O", 0.2585, 0.6487, 0.516], ["O", 0.3154, 0.1729, 0.8194], ["Y", 0.6658, 0.3865, 0.8431], ["Si", 0.2992, 0.7676, 0.9513], ["O", 0.1707, 0.8436, 0.5124], ["O", 0.7708, 0.7821, 0.8032], ["Si", 0.6383, 0.1278, 0.5205]]}, "structure_after_r2scan_melt": {"lattice_angstrom": [[11.81, 0.0, 0.0], [0.0, 11.81, 0.0], [0.0, 0.0, 32.34]], "sites_fractional": [["In", 0.0131, 0.958, 0.4695], ["In", 0.2962, 0.2735, 0.4581], ["In", 0.0019, 0.464, 0.4672], ["In", 0.2743, 0.767, 0.4668], ["In", 0.4973, 0.9822, 0.4548], ["In", 0.763, 0.281, 0.455], ["In", 0.5188, 0.5213, 0.4466], ["In", 0.7491, 0.7372, 0.449], ["P", 0.138, 0.3741, 0.4155], ["P", 0.3891, 0.1276, 0.4124], ["P", 0.1338, 0.8721, 0.4128], ["P", 0.3707, 0.6365, 0.4117], ["P", 0.6309, 0.3818, 0.4047], ["P", 0.8862, 0.1234, 0.4205], ["P", 0.6334, 0.8785, 0.4089], ["P", 0.8948, 0.616, 0.4139], ["In", 0.0, 0.2474, 0.3687], ["In", 0.2505, 0.0083, 0.3676], ["In", 0.0048, 0.7534, 0.366], ["In", 0.2489, 0.5016, 0.3656], ["In", 0.5052, 0.253, 0.363], ["In", 0.7601, 0.0113, 0.3676], ["In", 0.5013, 0.7578, 0.3651], ["In", 0.7621, 0.5117, 0.3643], ["P", 0.125, 0.125, 0.3195], ["P", 0.375, 0.375, 0.3195], ["P", 0.125, 0.625, 0.3195], ["P", 0.375, 0.875, 0.3195], ["P", 0.625, 0.125, 0.3195], ["P", 0.875, 0.375, 0.3195], ["P", 0.625, 0.625, 0.3195], ["P", 0.875, 0.875, 0.3195], ["In", 0.0, 0.0, 0.2739], ["In", 0.25, 0.25, 0.2739], ["In", 0.0, 0.5, 0.2739], ["In", 0.25, 0.75, 0.2739], ["In", 0.5, 0.0, 0.2739], ["In", 0.75, 0.25, 0.2739], ["In", 0.5, 0.5, 0.2739], ["In", 0.75, 0.75, 0.2739], ["P", 0.125, 0.375, 0.2282], ["P", 0.375, 0.125, 0.2282], ["P", 0.125, 0.875, 0.2282], ["P", 0.375, 0.625, 0.2282], ["P", 0.625, 0.375, 0.2282], ["P", 0.875, 0.125, 0.2282], ["P", 0.625, 0.875, 0.2282], ["P", 0.875, 0.625, 0.2282], ["In", 0.0, 0.25, 0.1826], ["In", 0.25, 0.0, 0.1826], ["In", 0.0, 0.75, 0.1826], ["In", 0.25, 0.5, 0.1826], ["In", 0.5, 0.25, 0.1826], ["In", 0.75, 0.0, 0.1826], ["In", 0.5, 0.75, 0.1826], ["In", 0.75, 0.5, 0.1826], ["P", 0.125, 0.125, 0.1369], ["P", 0.375, 0.375, 0.1369], ["P", 0.125, 0.625, 0.1369], ["P", 0.375, 0.875, 0.1369], ["P", 0.625, 0.125, 0.1369], ["P", 0.875, 0.375, 0.1369], ["P", 0.625, 0.625, 0.1369], ["P", 0.875, 0.875, 0.1369], ["In", 0.0011, 0.9991, 0.0881], ["In", 0.2427, 0.2566, 0.0899], ["In", 0.0073, 0.4934, 0.0884], ["In", 0.2426, 0.7534, 0.0921], ["In", 0.5054, 0.9953, 0.0924], ["In", 0.7448, 0.2544, 0.0899], ["In", 0.4923, 0.504, 0.0927], ["In", 0.75, 0.7555, 0.0916], ["P", 0.1235, 0.3676, 0.0384], ["P", 0.3583, 0.1006, 0.0518], ["P", 0.1129, 0.8616, 0.0394], ["P", 0.3713, 0.6327, 0.047], ["P", 0.6087, 0.3735, 0.0468], ["P", 0.8678, 0.1281, 0.041], ["P", 0.623, 0.8743, 0.0449], ["P", 0.8703, 0.6211, 0.0502], ["In", 0.9047, 0.2603, 0.9813], ["In", 0.2641, 0.9686, 0.9998], ["In", 0.9948, 0.7086, 0.9955], ["In", 0.2474, 0.5113, 0.9993], ["In", 0.4802, 0.2259, 0.0102], ["In", 0.7256, 0.0162, 0.9991], ["In", 0.5114, 0.7328, 0.9994], ["In", 0.7362, 0.5035, 0.0049], ["Si", 0.9619, 0.4957, 0.8198], ["O", 0.4232, 0.734, 0.7809], ["Y", 0.9496, 0.0483, 0.5843], ["O", 0.6258, 0.5922, 0.6157], ["O", 0.8826, 0.3439, 0.7007], ["Si", 0.0671, 0.7467, 0.8156], ["O", 0.8735, 0.4357, 0.9738], ["O", 0.1492, 0.7641, 0.7061], ["Si", 0.8723, 0.9678, 0.6887], ["Y", 0.489, 0.3145, 0.7081], ["O", 0.8664, 0.2211, 0.5916], ["Y", 0.8403, 0.4817, 0.7366], ["O", 0.0445, 0.0673, 0.5202], ["Si", 0.702, 0.525, 0.8378], ["Y", 0.4084, 0.5738, 0.73], ["O", 0.7621, 0.5597, 0.6776], ["O", 0.4415, 0.3715, 0.4825], ["O", 0.2604, 0.7768, 0.5748], ["Si", 0.1079, 0.1899, 0.5265], ["O", 0.2866, 0.2081, 0.797], ["O", 0.8263, 0.6468, 0.5467], ["O", 0.6155, 0.1747, 0.6916], ["O", 0.0272, 0.2864, 0.5119], ["O", 0.2053, 0.0601, 0.7107], ["O", 0.2796, 0.6376, 0.515], ["Si", 0.2008, 0.896, 0.5526], ["Y", 0.3094, 0.7505, 0.8379], ["O", 0.9968, 0.4072, 0.7822], ["O", 0.4014, 0.483, 0.9645], ["Y", 0.7796, 0.2463, 0.655], ["O", 0.4758, 0.997, 0.9168], ["O", 0.8496, 0.8668, 0.4837], ["O", 0.2004, 0.0424, 0.9483], ["O", 0.3183, 0.858, 0.8934], ["Y", 0.4805, 0.9043, 0.5516], ["O", 0.7189, 0.5177, 0.8863], ["O", 0.6599, 0.6551, 0.8296], ["O", 0.8178, 0.4592, 0.6092], ["Si", 0.2887, 0.0989, 0.8269], ["O", 0.635, 0.6284, 0.477], ["Si", 0.4999, 0.8018, 0.7478], ["O", 0.3124, 0.5987, 0.8719], ["O", 0.4055, 0.4195, 0.764], ["O", 0.9439, 0.9686, 0.6467], ["O", 0.3031, 0.9854, 0.5551], ["O", 0.0589, 0.4037, 0.6069], ["O", 0.9859, 0.4631, 0.866], ["Si", 0.1479, 0.2992, 0.6132], ["Y", 0.2056, 0.2142, 0.9262], ["Y", 0.0253, 0.4592, 0.93], ["O", 0.6439, 0.6333, 0.9767], ["Y", 0.1399, 0.8112, 0.6381], ["O", 0.6646, 0.4085, 0.7412], ["Si", 0.199, 0.1924, 0.702], ["O", 0.8409, 0.7151, 0.6263], ["Y", 0.2149, 0.3751, 0.7659], ["O", 0.6741, 0.1211, 0.622], ["Si", 0.9292, 0.9484, 0.7747], ["Si", 0.4218, 0.8983, 0.6659], ["O", 0.5917, 0.172, 0.8911], ["O", 0.4154, 0.3909, 0.8885], ["Y", 0.6878, 0.6788, 0.9139], ["O", 0.4856, 0.0198, 0.674], ["O", 0.6479, 0.2809, 0.5079], ["O", 0.7982, 0.0296, 0.538], ["O", 0.0388, 0.5063, 0.5264], ["Y", 0.6669, 0.0594, 0.7411], ["O", 0.2958, 0.8959, 0.6497], ["O", 0.1499, 0.225, 0.6547], ["O", 0.2417, 0.2003, 0.5139], ["O", 0.5257, 0.7757, 0.9176], ["O", 0.8214, 0.5075, 0.8097], ["Si", 0.4418, 0.3754, 0.9386], ["O", 0.4793, 0.2642, 0.5556], ["O", 0.9945, 0.0623, 0.7832], ["Y", 0.9413, 0.2185, 0.7533], ["O", 0.4169, 0.1223, 0.8487], ["Si", 0.5208, 0.0598, 0.8755], ["O", 0.1076, 0.5903, 0.9714], ["O", 0.7669, 0.9272, 0.9493], ["O", 0.8435, 0.4041, 0.4879], ["O", 0.9928, 0.5877, 0.7108], ["O", 0.5775, 0.3396, 0.9444], ["O", 0.791, 0.8184, 0.8814], ["O", 0.6041, 0.1387, 0.9747], ["Y", 0.9469, 0.5559, 0.6455], ["O", 0.793, 0.9595, 0.7831], ["O", 0.1062, 0.9293, 0.587], ["O", 0.4937, 0.0551, 0.5956], ["O", 0.1176, 0.192, 0.5794], ["O", 0.106, 0.255, 0.7315], ["O", 0.5632, 0.7053, 0.7201], ["O", 0.9767, 0.9285, 0.9151], ["Y", 0.2236, 0.906, 0.7437], ["Y", 0.6466, 0.1366, 0.5549], ["Y", 0.9047, 0.3787, 0.5537], ["O", 0.6303, 0.408, 0.8211], ["Y", 0.3446, 0.157, 0.5801], ["O", 0.9509, 0.9146, 0.7259], ["O", 0.458, 0.2289, 0.6402], ["O", 0.6384, 0.3798, 0.643], ["Si", 0.6634, 0.3231, 0.7802], ["O", 0.6741, 0.8335, 0.5372], ["O", 0.272, 0.3398, 0.5971], ["Y", 0.6945, 0.8475, 0.8238], ["O", 0.0115, 0.6224, 0.8099], ["O", 0.1215, 0.777, 0.8599], ["Y", 0.4551, 0.42, 0.612], ["O", 0.5561, 0.2363, 0.7754], ["O", 0.2023, 0.1135, 0.8666], ["O", 0.8886, 0.8564, 0.5644], ["O", 0.7787, 0.2229, 0.9372], ["O", 0.5543, 0.0343, 0.5121], ["Si", 0.6462, 0.2188, 0.9354], ["O", 0.1812, 0.7592, 0.7873], ["O", 0.3094, 0.2663, 0.7117], ["O", 0.3369, 0.566, 0.5888], ["O", 0.8395, 0.1011, 0.7047], ["O", 0.3926, 0.8567, 0.9732], ["O", 0.0455, 0.2749, 0.9438], ["Y", 0.1524, 0.5462, 0.5731], ["O", 0.8832, 0.7365, 0.9454], ["Si", 0.5298, 0.3474, 0.5202], ["O", 0.5138, 0.8232, 0.6421], ["O", 0.5562, 0.4638, 0.5447], ["O", 0.4019, 0.8562, 0.716], ["O", 0.267, 0.4112, 0.8311], ["Si", 0.5465, 0.1176, 0.6445], ["O", 0.3755, 0.2611, 0.9562], ["Y", 0.6415, 0.6339, 0.5446], ["O", 0.2745, 0.972, 0.808], ["Si", 0.2901, 0.4661, 0.8762], ["Si", 0.8943, 0.723, 0.5799], ["Si", 0.1266, 0.628, 0.7039], ["O", 0.7718, 0.2412, 0.7805], ["O", 0.4409, 0.4731, 0.677], ["O", 0.5827, 0.8998, 0.7647], ["Si", 0.7062, 0.4977, 0.6368], ["O", 0.2191, 0.5531, 0.7296], ["O", 0.1502, 0.8576, 0.5075], ["Y", 0.6713, 0.7465, 0.6636], ["Y", 0.1415, 0.9447, 0.8925], ["Si", 0.8623, 0.8593, 0.9224], ["O", 0.7493, 0.906, 0.6894], ["O", 0.4744, 0.7182, 0.5534], ["Si", 0.3471, 0.6718, 0.5568], ["O", 0.9715, 0.8396, 0.8018], ["O", 0.1343, 0.6126, 0.6526], ["O", 0.0221, 0.6789, 0.5892], ["O", 0.2073, 0.4144, 0.9115], ["Y", 0.4361, 0.312, 0.822], ["Si", 0.4277, 0.8677, 0.9236], ["O", 0.4062, 0.8655, 0.4872], ["O", 0.5853, 0.9744, 0.8464], ["Si", 0.794, 0.894, 0.5292]]}, "structure_after_r2scan": {"lattice_angstrom": [[11.81, 0.0, 0.0], [0.0, 11.81, 0.0], [0.0, 0.0, 32.34]], "sites_fractional": [["In", 0.0069, 0.9555, 0.4683], ["In", 0.2965, 0.2744, 0.4577], ["In", 0.9959, 0.4668, 0.4649], ["In", 0.2644, 0.7631, 0.4666], ["In", 0.4928, 0.9791, 0.4541], ["In", 0.7587, 0.2792, 0.4538], ["In", 0.5179, 0.5202, 0.4461], ["In", 0.749, 0.7353, 0.4488], ["P", 0.1379, 0.373, 0.4159], ["P", 0.3828, 0.1235, 0.4118], ["P", 0.1304, 0.8674, 0.4125], ["P", 0.3679, 0.6338, 0.4116], ["P", 0.6299, 0.3799, 0.4042], ["P", 0.881, 0.1198, 0.4207], ["P", 0.6303, 0.8739, 0.4081], ["P", 0.8942, 0.6143, 0.4134], ["In", 0.0007, 0.2453, 0.3694], ["In", 0.2481, 0.0008, 0.3662], ["In", 0.002, 0.7498, 0.3656], ["In", 0.2498, 0.5019, 0.3659], ["In", 0.5012, 0.249, 0.3636], ["In", 0.7581, 0.0086, 0.3671], ["In", 0.4989, 0.7503, 0.3646], ["In", 0.7607, 0.5081, 0.3638], ["P", 0.125, 0.125, 0.3195], ["P", 0.375, 0.375, 0.3195], ["P", 0.125, 0.625, 0.3195], ["P", 0.375, 0.875, 0.3195], ["P", 0.625, 0.125, 0.3195], ["P", 0.875, 0.375, 0.3195], ["P", 0.625, 0.625, 0.3195], ["P", 0.875, 0.875, 0.3195], ["In", 0.0, 0.0, 0.2739], ["In", 0.25, 0.25, 0.2739], ["In", 0.0, 0.5, 0.2739], ["In", 0.25, 0.75, 0.2739], ["In", 0.5, 0.0, 0.2739], ["In", 0.75, 0.25, 0.2739], ["In", 0.5, 0.5, 0.2739], ["In", 0.75, 0.75, 0.2739], ["P", 0.125, 0.375, 0.2282], ["P", 0.375, 0.125, 0.2282], ["P", 0.125, 0.875, 0.2282], ["P", 0.375, 0.625, 0.2282], ["P", 0.625, 0.375, 0.2282], ["P", 0.875, 0.125, 0.2282], ["P", 0.625, 0.875, 0.2282], ["P", 0.875, 0.625, 0.2282], ["In", 0.0, 0.25, 0.1826], ["In", 0.25, 0.0, 0.1826], ["In", 0.0, 0.75, 0.1826], ["In", 0.25, 0.5, 0.1826], ["In", 0.5, 0.25, 0.1826], ["In", 0.75, 0.0, 0.1826], ["In", 0.5, 0.75, 0.1826], ["In", 0.75, 0.5, 0.1826], ["P", 0.125, 0.125, 0.1369], ["P", 0.375, 0.375, 0.1369], ["P", 0.125, 0.625, 0.1369], ["P", 0.375, 0.875, 0.1369], ["P", 0.625, 0.125, 0.1369], ["P", 0.875, 0.375, 0.1369], ["P", 0.625, 0.625, 0.1369], ["P", 0.875, 0.875, 0.1369], ["In", 0.9982, 0.0014, 0.088], ["In", 0.2391, 0.2607, 0.0903], ["In", 0.0109, 0.4909, 0.089], ["In", 0.2444, 0.7542, 0.0905], ["In", 0.5019, 0.9954, 0.0925], ["In", 0.7475, 0.2521, 0.0905], ["In", 0.4949, 0.5036, 0.0911], ["In", 0.7483, 0.7541, 0.0911], ["P", 0.1217, 0.3668, 0.0377], ["P", 0.359, 0.1112, 0.0513], ["P", 0.1092, 0.8621, 0.0403], ["P", 0.3717, 0.6316, 0.0456], ["P", 0.6119, 0.3703, 0.0455], ["P", 0.8683, 0.1313, 0.0401], ["P", 0.6179, 0.8724, 0.0443], ["P", 0.8728, 0.6198, 0.0508], ["In", 0.9091, 0.2594, 0.9783], ["In", 0.2549, 0.9801, 0.0026], ["In", 0.9962, 0.7096, 0.9961], ["In", 0.2491, 0.5118, 0.9977], ["In", 0.4819, 0.2292, 0.0077], ["In", 0.7234, 0.0143, 0.0001], ["In", 0.5077, 0.7313, 0.9974], ["In", 0.7432, 0.5018, 0.0052], ["Si", 0.9594, 0.5069, 0.819], ["O", 0.4082, 0.7311, 0.7773], ["Y", 0.9507, 0.0431, 0.583], ["O", 0.6266, 0.5917, 0.6151], ["O", 0.8867, 0.3491, 0.695], ["Si", 0.0523, 0.7626, 0.8145], ["O", 0.8771, 0.4342, 0.9721], ["O", 0.1561, 0.7614, 0.7021], ["Si", 0.8682, 0.973, 0.6873], ["Y", 0.4852, 0.3118, 0.7066], ["O", 0.8649, 0.2157, 0.5883], ["Y", 0.8352, 0.4789, 0.7359], ["O", 0.048, 0.0634, 0.5181], ["Si", 0.6993, 0.5454, 0.8342], ["Y", 0.412, 0.5667, 0.7302], ["O", 0.7613, 0.5549, 0.6769], ["O", 0.4414, 0.3732, 0.481], ["O", 0.2645, 0.7765, 0.5723], ["Si", 0.1079, 0.1863, 0.5252], ["O", 0.2952, 0.203, 0.7965], ["O", 0.8264, 0.6381, 0.5496], ["O", 0.6106, 0.1791, 0.6882], ["O", 0.027, 0.284, 0.5105], ["O", 0.1993, 0.0589, 0.7071], ["O", 0.2738, 0.63, 0.5141], ["Si", 0.1995, 0.895, 0.551], ["Y", 0.2978, 0.7617, 0.8352], ["O", 0.0018, 0.422, 0.782], ["O", 0.4057, 0.4866, 0.9644], ["Y", 0.7811, 0.2486, 0.6508], ["O", 0.4696, 0.9992, 0.9188], ["O", 0.8478, 0.8627, 0.4844], ["O", 0.1988, 0.0538, 0.9492], ["O", 0.3178, 0.8551, 0.8946], ["Y", 0.4768, 0.9009, 0.5505], ["O", 0.7128, 0.5407, 0.8832], ["O", 0.6533, 0.6701, 0.8215], ["O", 0.816, 0.451, 0.6096], ["Si", 0.295, 0.0941, 0.8265], ["O", 0.6347, 0.6225, 0.4765], ["Si", 0.4963, 0.7944, 0.7465], ["O", 0.303, 0.6014, 0.8655], ["O", 0.402, 0.4144, 0.7644], ["O", 0.9343, 0.9762, 0.6446], ["O", 0.3001, 0.9875, 0.5514], ["O", 0.0504, 0.3973, 0.6057], ["O", 0.9791, 0.4694, 0.8651], ["Si", 0.1414, 0.2939, 0.6113], ["Y", 0.2073, 0.2223, 0.9222], ["Y", 0.0217, 0.4652, 0.9283], ["O", 0.6467, 0.6285, 0.9787], ["Y", 0.1545, 0.7984, 0.6345], ["O", 0.6411, 0.4269, 0.7363], ["Si", 0.1939, 0.1928, 0.7008], ["O", 0.8461, 0.7107, 0.6282], ["Y", 0.2099, 0.3747, 0.7661], ["O", 0.6689, 0.1244, 0.6198], ["Si", 0.92, 0.9568, 0.7728], ["Si", 0.4315, 0.895, 0.6635], ["O", 0.5993, 0.1642, 0.8914], ["O", 0.4137, 0.4034, 0.8869], ["Y", 0.6898, 0.6905, 0.9183], ["O", 0.4983, 0.0149, 0.674], ["O", 0.6452, 0.2788, 0.5067], ["O", 0.7948, 0.0234, 0.5399], ["O", 0.0351, 0.5044, 0.5248], ["Y", 0.6543, 0.0372, 0.7299], ["O", 0.3061, 0.898, 0.6454], ["O", 0.1455, 0.2241, 0.6537], ["O", 0.2408, 0.2007, 0.5128], ["O", 0.517, 0.7745, 0.9293], ["O", 0.8207, 0.527, 0.8078], ["Si", 0.4443, 0.3816, 0.9365], ["O", 0.4743, 0.2628, 0.554], ["O", 0.9911, 0.0678, 0.782], ["Y", 0.9338, 0.2226, 0.7504], ["O", 0.4215, 0.1194, 0.8502], ["Si", 0.5234, 0.0553, 0.8773], ["O", 0.1083, 0.5946, 0.9695], ["O", 0.7614, 0.9213, 0.9499], ["O", 0.8426, 0.4004, 0.4866], ["O", 0.9949, 0.5888, 0.7112], ["O", 0.5781, 0.3411, 0.9399], ["O", 0.7928, 0.8209, 0.8812], ["O", 0.608, 0.1407, 0.9746], ["Y", 0.9503, 0.545, 0.6468], ["O", 0.7841, 0.978, 0.7783], ["O", 0.1076, 0.9235, 0.5865], ["O", 0.4921, 0.0516, 0.5953], ["O", 0.1154, 0.1865, 0.5779], ["O", 0.1032, 0.2536, 0.7318], ["O", 0.5601, 0.6986, 0.7187], ["O", 0.9743, 0.9356, 0.9179], ["Y", 0.2276, 0.9072, 0.7406], ["Y", 0.6459, 0.1334, 0.553], ["Y", 0.9034, 0.3751, 0.5514], ["O", 0.6243, 0.4301, 0.8179], ["Y", 0.3418, 0.1557, 0.5791], ["O", 0.945, 0.9166, 0.7245], ["O", 0.4483, 0.2253, 0.638], ["O", 0.6324, 0.3782, 0.6415], ["Si", 0.6575, 0.3482, 0.777], ["O", 0.6712, 0.8286, 0.5382], ["O", 0.2637, 0.3406, 0.5964], ["Y", 0.7032, 0.8522, 0.8218], ["O", 0.0098, 0.6338, 0.8112], ["O", 0.1118, 0.7941, 0.8582], ["Y", 0.4483, 0.422, 0.6114], ["O", 0.5674, 0.2437, 0.7759], ["O", 0.2036, 0.1058, 0.8649], ["O", 0.8895, 0.848, 0.5642], ["O", 0.7817, 0.2259, 0.9357], ["O", 0.5499, 0.0323, 0.511], ["Si", 0.6485, 0.2189, 0.9343], ["O", 0.1602, 0.7793, 0.7843], ["O", 0.3051, 0.2659, 0.711], ["O", 0.3354, 0.5669, 0.5873], ["O", 0.8346, 0.1042, 0.703], ["O", 0.3736, 0.8677, 0.976], ["O", 0.0463, 0.2804, 0.9403], ["Y", 0.1511, 0.5377, 0.5708], ["O", 0.8852, 0.7372, 0.9456], ["Si", 0.5285, 0.3469, 0.5198], ["O", 0.5209, 0.8175, 0.6389], ["O", 0.553, 0.4623, 0.545], ["O", 0.406, 0.856, 0.7131], ["O", 0.2626, 0.4009, 0.832], ["Si", 0.5428, 0.1202, 0.6423], ["O", 0.3762, 0.2681, 0.9534], ["Y", 0.6417, 0.6314, 0.5444], ["O", 0.2885, 0.9697, 0.8053], ["Si", 0.2867, 0.4701, 0.8742], ["Si", 0.8962, 0.7158, 0.5812], ["Si", 0.1286, 0.6242, 0.7033], ["O", 0.7876, 0.3092, 0.7763], ["O", 0.4337, 0.4698, 0.6752], ["O", 0.5792, 0.8892, 0.7643], ["Si", 0.7042, 0.4934, 0.6358], ["O", 0.2189, 0.5511, 0.7305], ["O", 0.1463, 0.8553, 0.5073], ["Y", 0.6745, 0.7374, 0.6628], ["Y", 0.1422, 0.9477, 0.8966], ["Si", 0.8618, 0.8631, 0.9231], ["O", 0.744, 0.9085, 0.6877], ["O", 0.4724, 0.7129, 0.5498], ["Si", 0.3463, 0.6687, 0.5543], ["O", 0.945, 0.8461, 0.8026], ["O", 0.1381, 0.6006, 0.6524], ["O", 0.0265, 0.6725, 0.59], ["O", 0.2062, 0.4248, 0.9114], ["Y", 0.4368, 0.3122, 0.8211], ["Si", 0.4192, 0.8729, 0.9281], ["O", 0.4001, 0.8599, 0.4862], ["O", 0.5861, 0.9623, 0.8504], ["Si", 0.7916, 0.8889, 0.5302]]}, "definitions": "The barrier for holes is the channel's valence edge less the insulator's, and that for electrons is the insulator's conduction edge less the channel's. By our own rule, the glass's valence edge passes over one filled level for every 20 anions, which in oxides usually puts it 0.2 to 0.7 eV under the highest, and with nitrogen can put it further. Its conduction edge passes over up to as many empty levels that are spread over fewer than ten atoms.", "run_times": ["r²SCAN and HSE06 on the channel's crystal in our DFT code (8 atoms): 28 s on 16 vCPUs (AMD EPYC).", "melt, quench and vibrations of the glass with PET-MAD, 6 runs (110 atoms): 1,613 to 2,934 s each on 4 vCPUs (AMD EPYC).", "r²SCAN relaxation of the glass in our DFT code, 6 runs (110 atoms): 93 to 789 s each on 16 vCPUs (AMD EPYC, Intel Xeon).", "levels of the glass in our DFT code, once with HSE06 and twice with dielectric-dependent PBE0, 6 runs (110 atoms): 239 to 396 s each on 16 vCPUs (AMD EPYC, Intel Xeon).", "melt and quench of the insulator on the channel with PET-MAD, 4 runs (243 atoms): 764 to 1,536 s each on 16 vCPUs (AMD EPYC, Intel Xeon).", "r²SCAN dynamics of the stack in our DFT code, 156 runs (243 atoms): 695 to 3,240 s each on 16 vCPUs (AMD EPYC, Intel Xeon).", "r²SCAN relaxation of the stack in our DFT code, 8 runs (243 atoms): 245 to 549 s each on 16 vCPUs (AMD EPYC, Intel Xeon)."]}